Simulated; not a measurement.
{"title": "The resistivity that dilute Si adds to Al3Ti", "method": "Plane-wave PAW DFT in our DFT code, at 570 eV with a Fermi–Dirac smearing of 0.1 eV. In a small cell of 64 sites, r²SCAN relaxed each defect from one or more shaken starts with no symmetry, and the lowest end was searched for lower electronic and magnetic states in each functional but LAK, which is run without spin, and only where r²SCAN finds no moment. A moment that gains under 0.01 eV is dropped. That form, and up to two within 0.2 eV of it, were then relaxed with their symmetry held in a large cell of 256 sites at the crystal's own lattice, which chose between them. The resistivity is that of a lone defect in the infinite metal, to all orders in the large cell's self-consistent potential (on 4×4×4 k-points), and is averaged over its equivalent sites and orientations. One at.% is one defect for each 100 of the crystal's atoms. PBEsol, RPBE and LAK take the same structure, scaled to their own volume of the crystal. It's the cold, dilute limit, with no phonons, clusters or Kondo effect, and with no spin–orbit coupling unless that is named.", "our tests": "In our r²SCAN tests on about ten symmetric defects in six good metals, a denser mesh or a smearing of 0.04 eV changed the resistivity by at most 2%, and a cell of half the size by at most 4% (or 5% for one very weak scatterer). On 28 impurities' places, about twice as many fresh starts of the same kinds found nothing lower by more than about 0.01 eV, but other kinds of start often did. The functionals' spread is no bound on the error. Where H, B, C, N, O, F, P, S, Cl or Ar stands for a host atom, it was also searched from farther off that site. That found a lower form or pair at about one site in five, as their records say. Other guests had that search only in a few roomy hosts. About 600 of the searched sites also had a wider search in VASP, which led to a still lower form or pair at about 4% of them, so some of the rest probably have one too.", "lab check": "This method passed its lab check on elemental metals. The main method differed from the measured residual resistivities of 67 solutes and vacancies, in 12 elemental metals, by 30% on average, where our limit for passing is 35%. The 6 vacancies were off by a factor of 1.6 on average (5 too high), and the 12 solutes in cobalt by a factor of 1.6 on average (11 too low). The worst was a magnetic solute, too low by a factor of 4.9 in r²SCAN, but within a quarter in three other functionals. The main method differed from 6 less certain values, among them Ru's only two, by a factor of 2.3 on average. We found no measurement for Rh, Ir or a compound.", "host": {"formula": "Al3Ti", "structure": "D022", "space group": "I4/mmm (139)", "a, b and c in r²SCAN, Å": [3.827, 3.827, 8.556]}, "defects": [{"defect": "Si on the Ti site", "the added resistivity in the dilute limit, in µΩ·cm per at.%, as a mean over directions": {"r²SCAN": 30.7, "PBEsol": 31.4, "RPBE": 31.9, "LAK": 30.0}, "the methods' range, as % of their mean": 6, "that resistivity along each axis, in r²SCAN": {"a": 28.6, "c": 35.0}, "that resistivity from the small cell, in r²SCAN": {"relaxed": 30.4, "with the host's atoms left on their sites": 28.6}, "the relaxed defect, in r²SCAN": {"nearest atoms' distances from it, Å (and those of their sites in the perfect crystal)": ["4 Al at 2.72 (2.71)", "8 Al at 2.91 (2.87)"], "largest move of a host atom, Å": 0.07, "swelling of the crystal at a fixed number of sites, Å³, from the stress": 1.5, "Bader charge, e": -1.26, "host atoms' median Bader charges, e": {"Ti": 0.89}}, "search": {"starts": 1}, "doubts": ["Some of these results are doubtful; see the notes after them."], "notes_on_the_results": {"doubts": ["In r²SCAN it lies 1.0 eV above two separate defects, Si on the Al site 2b and Al on the Ti site, so it's probably only metastable against parting into those."]}}, {"defect": "Si on the Al site 2b", "the added resistivity in the dilute limit, in µΩ·cm per at.%, as a mean over directions": {"r²SCAN": 2.01, "PBEsol": 2.02, "RPBE": 2.0, "LAK": 1.99}, "the methods' range, as % of their mean": 1, "that resistivity along each axis, in r²SCAN": {"a": 2.0, "c": 2.03}, "that resistivity from the small cell, in r²SCAN": {"relaxed": 1.8, "with the host's atoms left on their sites": 0.962}, "the relaxed defect, in r²SCAN": {"nearest atoms' distances from it, Å (and those of their sites in the perfect crystal)": ["4 Ti at 2.61 (2.71)", "8 Al at 2.88 (2.87)"], "largest move of a host atom, Å": 0.09, "swelling of the crystal at a fixed number of sites, Å³, from the stress": -3.7, "Bader charge, e": -1.42, "host atoms' median Bader charges, e": {"Ti": 0.89}}, "search": {"starts": 1}}, {"defect": "Si on the Al site 4d", "the added resistivity in the dilute limit, in µΩ·cm per at.%, as a mean over directions": {"r²SCAN": 1.3, "PBEsol": 1.33, "RPBE": 1.34, "LAK": 1.31}, "the methods' range, as % of their mean": 3, "that resistivity along each axis, in r²SCAN": {"a": 1.19, "c": 1.52}, "that resistivity from the small cell, in r²SCAN": {"relaxed": 1.35, "with the host's atoms left on their sites": 1.25}, "the relaxed defect, in r²SCAN": {"nearest atoms' distances from it, Å (and those of their sites in the perfect crystal)": ["4 Al at 2.68 (2.71)", "4 Ti at 2.82 (2.87)", "4 Al at 2.91 (2.87)"], "largest move of a host atom, Å": 0.05, "swelling of the crystal at a fixed number of sites, Å³, from the stress": -4.4, "Bader charge, e": -1.87, "host atoms' median Bader charges, e": {"Ti": 0.9}}, "search": {"starts": 1}}], "where it sits": {"about": "Each place's energy over the lowest one's, in eV, with any host atom that it replaces returned to the crystal. Vibrations are left out, and this doesn't say how much dissolves. The energies depend on the host's chemical potentials, and are given at the two outer bounds, where one of its own point defects costs nothing. A compound that forms a second phase first can stop an eV or more short of either. A functional is left out if those defects lack it, or if in it they would form by themselves. A place that is lowest at both bounds is lowest at any composition, and otherwise these don't settle it.", "at the bound that is rich in Al": {"on the Ti site": {"r²SCAN": 0.99, "PBEsol": 0.86, "RPBE": 0.78}, "on the Al site 2b": {"r²SCAN": 0.0, "PBEsol": 0.0, "RPBE": 0.0}, "on the Al site 4d": {"r²SCAN": 0.07, "PBEsol": 0.05, "RPBE": 0.06}}, "at the bound that is rich in Ti": {"on the Ti site": {"r²SCAN": 3.64, "PBEsol": 3.35, "RPBE": 3.17}, "on the Al site 2b": {"r²SCAN": 0.0, "PBEsol": 0.0, "RPBE": 0.0}, "on the Al site 4d": {"r²SCAN": 0.07, "PBEsol": 0.05, "RPBE": 0.06}}, "halfway between those": {"on the Ti site": {"r²SCAN": 2.31, "PBEsol": 2.11, "RPBE": 1.97}, "on the Al site 2b": {"r²SCAN": 0.0, "PBEsol": 0.0, "RPBE": 0.0}, "on the Al site 4d": {"r²SCAN": 0.07, "PBEsol": 0.05, "RPBE": 0.06}}}, "series": ["The resistivity of Si in place of an atom in conductors for wiring", "The resistivity of foreign atoms on the Ti site of Al3Ti", "The resistivity of foreign atoms on the Al site 2b of Al3Ti", "The resistivity of foreign atoms on the Al site 4d of Al3Ti"], "structures, in r²SCAN": {"crystal": {"primitive vectors, Å": [[0.0, -3.8266, 0.0], [-3.8266, 0.0, 0.0], [1.9133, -1.9133, -4.2779]], "atoms, Å": ["Ti 0 0 0", "Al -1.9133 -1.9133 0", "Al -1.9133 -3.8266 -2.139", "Al 0 -1.9133 -2.139"], "supercell, in primitive vectors": [[2, -2, -4], [-3, -1, -2], [1, 3, -2]]}, "Si on the Ti site": {"place in the crystal, Å": [0.0, 0.0, 0.0], "nearest atoms, from there": ["Si 0 0 0", "Al -1.926 -1.926 0", "Al 1.926 1.926 0", "Al -1.926 1.926 0", "Al 1.926 -1.926 0", "Al -1.98 0 2.129", "Al 0 -1.98 -2.129", "Al 0 1.98 2.129", "Al 1.98 0 -2.129", "Al -1.98 0 -2.129", "Al 0 1.98 -2.129", "Al 0 -1.98 2.129", "Al 1.98 0 2.129", "Ti 0 -3.85 0", "Ti 0 3.85 0", "Ti 3.85 0 0", "Ti -3.85 0 0", "Al 0 0 4.238", "Al 0 0 -4.238"]}, "Si on the Al site 2b": {"place in the crystal, Å": [-1.913, -1.913, 0.0], "nearest atoms, from there": ["Si 0 0 0", "Ti 1.848 -1.848 0", "Ti -1.848 -1.848 0", "Ti 1.848 1.848 0", "Ti -1.848 1.848 0", "Al 0 -1.907 2.165", "Al -1.907 0 2.165", "Al 0 1.907 2.165", "Al 0 -1.907 -2.165", "Al 1.907 0 -2.165", "Al 0 1.907 -2.165", "Al 1.907 0 2.165", "Al -1.907 0 -2.165", "Al 0 -3.828 0", "Al 0 3.828 0", "Al 3.828 0 0", "Al -3.828 0 0", "Ti 0 0 4.29", "Ti 0 0 -4.29"]}, "Si on the Al site 4d": {"place in the crystal, Å": [-1.913, -3.827, -2.139], "nearest atoms, from there": ["Si 0 0 0", "Al 1.895 -1.895 0", "Al -1.895 -1.895 0", "Al 1.895 1.895 0", "Al -1.895 1.895 0", "Ti 1.877 0 2.11", "Ti -1.877 0 2.11", "Ti 0 1.877 -2.11", "Ti 0 -1.877 -2.11", "Al 0 -1.93 2.173", "Al -1.93 0 -2.173", "Al 1.93 0 -2.173", "Al 0 1.93 2.173", "Al 0 -3.833 0.001", "Al 0 3.833 0.001", "Al 3.833 0 -0.001", "Al -3.833 0 -0.001", "Al 0 0 4.275", "Al 0 0 -4.275"]}}, "run_times": ["r²SCAN relaxation of the perfect crystal in our DFT code (4 atoms): 9 s on 8 vCPUs (AMD EPYC).", "r²SCAN relaxations from several starts, without symmetry, in our DFT code, 3 runs (64 atoms): 444 to 545 s each on 16 vCPUs (AMD EPYC 9755, Intel Xeon, Intel Xeon 6975P-C).", "r²SCAN search for lower electronic states in our DFT code, 3 runs (64 atoms): 239 to 340 s each on 16 vCPUs (AMD EPYC, Intel Xeon 6975P-C).", "PBEsol stresses of the perfect crystal, for its volume, in our DFT code (4 atoms): 13 s on 8 vCPUs (AMD EPYC).", "PBEsol search for lower electronic states in our DFT code, 3 runs (64 atoms): 79 to 146 s each on 16 vCPUs (AMD EPYC, Intel Xeon).", "RPBE stresses of the perfect crystal, for its volume, in our DFT code (4 atoms): 13 s on 8 vCPUs (AMD EPYC).", "RPBE search for lower electronic states in our DFT code, 3 runs (64 atoms): 94 to 197 s each on 16 vCPUs (AMD EPYC, Intel Xeon, Intel Xeon Platinum 8488C).", "r²SCAN relaxation in our DFT code, 3 runs (256 atoms): 191 to 911 s each on 16 vCPUs (Intel Xeon, Intel Xeon 6975P-C).", "r²SCAN residual resistivity in our DFT code, 9 runs (64 to 256 atoms): 49 to 1,474 s each on 16 vCPUs (AMD EPYC, Intel Xeon, Intel Xeon 6975P-C, Intel Xeon Platinum 8375C, Intel Xeon Platinum 8488C).", "PBEsol residual resistivity in our DFT code, 3 runs (256 atoms): 360 to 982 s each on 16 vCPUs (AMD EPYC, Intel Xeon, Intel Xeon 6975P-C).", "RPBE residual resistivity in our DFT code, 3 runs (256 atoms): 521 to 987 s each on 16 vCPUs (Intel Xeon).", "LAK stresses of the perfect crystal, for its volume, in our DFT code (4 atoms): 37 s on 8 vCPUs (Intel Xeon).", "LAK residual resistivity in our DFT code, 2 runs (256 atoms): 394 to 450 s each on 16 vCPUs (AMD EPYC, Intel Xeon 6975P-C).", "r²SCAN single point on the perfect supercell in our DFT code, 2 runs (64 to 256 atoms): 8 to 66 s each on 16 vCPUs (AMD EPYC).", "PBEsol single point on the perfect supercell in our DFT code (256 atoms): 54 s on 16 vCPUs (AMD EPYC).", "RPBE single point on the perfect supercell in our DFT code (256 atoms): 39 s on 16 vCPUs (AMD EPYC).", "r²SCAN stresses of the perfect crystal, for its volume, in our DFT code (4 atoms): 23 s on 8 vCPUs (AMD EPYC).", "LAK residual resistivity in our DFT code, in which at least one calculation stopped for want of memory: 203 s on 16 vCPUs (AMD EPYC).", "LAK residual resistivity in our DFT code (256 atoms): 32 s on one H100."]}